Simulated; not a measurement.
{"material": "amorphous SiO₂/largely crystalline HfO₂ with an oxide layer of 50% Cs and 50% Gd", "family": "dipole layers between amorphous silica and largely crystalline hafnia", "design": {"dopant": "Gd", "codopant": "Cs", "share": 50}, "added_cations_1e14_per_cm2": {"Cs": 3.63, "Gd": 3.63}, "method": "Learned potentials made this structure. NEP89 quenched the two films, and PET-MAD relaxed them, and then, with every mass set to 25 u, melted the middle of the stack at 5000 K, held it at 3200 K for 4.5 ps, cooled it to 1400 K in 9 ps and then to 100 K, and relaxed it. r²SCAN in VASP at 420 eV (PAW, Γ point, dipole correction) then relaxed it for up to 12 steps, towards 0.12 eV/Å. Atoms tagged 0 stayed where the potentials put them, and those tagged 2 moved as one body. A threshold shift is the vacuum step of a blank, which is the same stack with a layer of HfO₂, less this stack's. The learned potential is poor for open 4f shells, so it melted Y in place of Gd, and only the DFT relaxation tells the two apart. There Gd is trivalent, with its 4f electrons held in the core, so their levels are left out of the gap. Our DFT code has no PAW file of Eu, Gd or Yb with 4f in the core, so VASP calculated these cells. The undoped ones are our DFT code's.", "check_against_measurements": "This method missed its check: for six elements, differences between mean shifts were 0.32 V off, where 0.25 was allowed and predicting no change gives 0.44. That supports a large change's direction, and not its size. The other quantities are unchecked. No measured shift was compared for Cs. Measured with Gd alone, in other stacks: about −0.35 V from a cap of unknown dose, though +0.11 V without the gate's silicon overlayer (Caraveo-Frescas et al., Applied Physics Letters, 2012).", "limits": "There is no silicon channel, gate metal or fixed charge, and the layer was put at the interface by hand. The potentials have no explicit long-range electrostatics. PET-MAD's energies favour large dipoles more than r²SCAN's do, so it probably exaggerates differences between layers. The slab's free faces can set its gap. The melt's height is fixed by an assumed volume for each oxide, which the added thickness mostly repeats.", "note": "This is one small glass. Its step scatters from glass to glass by 0.6 to 1.2 V, depending on the layer, so only the mean of many is a prediction. A state's shares are of its weight inside VASP's PAW spheres, and another division would give other shares.", "zero_of_the_shifts": "The blank only adds HfO₂ to HfO₂, which should shift nothing, yet its vacuum step lies 0.26 ± 0.05 V from that of the stack with no layer, for an unknown cause. So the zero of these shifts is unsure by about that much, and those from the blank were mostly more negative than the measured ones.", "threshold_shift_of_all_cells_V": {"mean": -1.103, "standard_error": 0.09, "cells": 126, "mean_from_the_stack_with_no_layer": -0.842}, "r2SCAN": {"vacuum_step_hafnia_less_silica_eV": 0.184, "slab_gap_eV": 3.762, "highest_filled_state_shares": {"Si": 0.0, "O": 0.95, "Hf": 0.01, "Gd": 0.03, "Cs": 0.01}, "lowest_empty_state_shares": {"Si": 0.31, "O": 0.62, "Hf": 0.0, "Gd": 0.02, "Cs": 0.04}, "threshold_shift_V": -2.489, "largest_force_left_eV_per_angstrom": 0.812, "dopants": {"Cs": {"effective_coordination_number": 7.94, "oxygen_bond_angstrom": 3.177, "share_of_its_oxygens_on_Si": 0.93, "share_of_its_oxygens_on_Hf": 0.27}, "Gd": {"effective_coordination_number": 4.98, "oxygen_bond_angstrom": 2.296, "share_of_its_oxygens_on_Si": 0.65, "share_of_its_oxygens_on_Hf": 0.6}}, "Si_O_Si_bridges": 38, "oxygens_on_one_Si": 21, "O_O_bonds": 0}, "structure_from_the_learned_potentials": {"cell_angstrom": [10.5, 10.5, 30.0], "elements": "Si O Si Si Si O O Si O O Si O O O O O Si O Si O O O O Si O Si Si O O O O Si O O O Si Si Si O O O Si Si Si Si O Si O O O O O O Si O O Si O O O O O O O O O Si O O Si O O Hf Hf O O O O Hf O Hf O O O O O O O Hf O O O O Hf Hf O O O Hf Hf O O Hf Hf O O O Hf O O O O O O O Hf Hf O Hf O O O O O O O O Hf O Hf O Hf Hf O O Hf O Hf O Hf O Hf Hf O O O O Gd Cs Gd Cs Gd O Cs O O Gd O Cs O", "tags": "0001010000011000011101010110001101000011101101101010110000110100111010112122212111221112112122221221222122112211222122111122111212112112212211111111111111111111", "positions_angstrom": [[4.517, 4.554, 6.336], [3.075, 4.313, 7.03], [4.161, 9.939, 6.354], [7.134, 4.372, 15.82], [8.043, 7.101, 6.419], [4.28, 0.615, 10.371], [4.951, 3.144, 5.68], [3.866, 0.668, 8.834], [1.1, 3.578, 8.696], [8.564, 9.489, 8.785], [5.426, 1.963, 6.697], [9.24, 7.955, 10.79], [3.525, 5.525, 20.469], [9.339, 2.092, 8.425], [1.422, 2.11, 6.589], [8.844, 5.83, 5.823], [1.598, 0.598, 7.17], [8.195, 1.178, 13.776], [4.508, 0.555, 12.006], [8.035, 10.224, 11.467], [9.036, 8.365, 6.481], [5.858, 10.027, 19.391], [6.899, 2.22, 7.263], [9.086, 8.713, 15.114], [2.257, 0.732, 8.648], [5.604, 7.311, 10.864], [8.146, 9.029, 10.36], [7.51, 6.721, 7.917], [4.508, 1.939, 8.051], [8.569, 0.456, 6.528], [6.517, 9.563, 14.288], [3.131, 3.349, 12.625], [5.689, 4.797, 7.443], [0.407, 2.489, 15.261], [2.621, 10.382, 6.134], [6.006, 6.187, 8.216], [9.541, 4.578, 6.538], [8.461, 1.982, 7.044], [4.061, 7.861, 10.805], [5.713, 6.056, 9.787], [8.849, 9.097, 13.516], [9.264, 9.726, 7.318], [7.198, 9.23, 19.94], [3.121, 8.331, 12.1], [1.624, 3.633, 7.144], [3.632, 1.814, 12.593], [0.546, 4.322, 11.671], [5.227, 0.574, 5.882], [5.938, 6.778, 12.359], [0.638, 4.596, 6.279], [1.957, 3.51, 11.498], [5.017, 7.252, 7.495], [0.042, 4.006, 13.178], [7.435, 10.361, 13.134], [9.304, 4.631, 8.172], [4.519, 5.859, 5.346], [5.155, 7.275, 5.868], [0.322, 10.137, 7.362], [4.402, 6.875, 15.511], [6.618, 8.422, 10.284], [6.736, 7.377, 5.484], [1.595, 8.646, 11.708], [4.384, 8.617, 5.447], [4.37, 9.854, 7.993], [0.592, 5.862, 11.387], [9.941, 3.552, 10.655], [0.909, 3.843, 14.596], [8.979, 3.137, 6.022], [3.805, 9.728, 12.611], [10.008, 3.449, 9.057], [9.271, 10.058, 15.971], [0.942, 5.273, 15.4], [3.734, 2.943, 23.134], [4.013, 9.114, 18.801], [8.977, 1.532, 22.649], [3.736, 1.571, 24.609], [1.987, 4.061, 22.832], [3.463, 0.316, 19.865], [0.235, 2.947, 23.13], [7.628, 0.042, 20.809], [3.91, 3.943, 19.267], [2.48, 3.642, 14.097], [5.482, 1.533, 22.648], [3.732, 6.831, 24.58], [8.928, 2.426, 18.889], [0.269, 7.932, 20.875], [7.181, 2.614, 20.897], [1.989, 9.318, 22.82], [5.327, 6.639, 20.457], [1.957, 2.929, 19.114], [7.234, 4.392, 24.653], [10.012, 4.315, 17.318], [3.731, 4.389, 24.655], [0.238, 8.201, 23.101], [5.482, 5.539, 24.218], [8.983, 4.058, 22.838], [10.186, 7.009, 17.768], [3.74, 9.627, 24.639], [8.987, 0.277, 24.226], [2.037, 6.988, 20.455], [5.482, 4.059, 22.842], [0.236, 4.391, 24.647], [7.237, 8.198, 23.105], [9.516, 5.986, 16.188], [0.234, 6.831, 24.572], [5.48, 6.786, 22.626], [3.863, 2.622, 21.001], [7.324, 3.833, 18.7], [5.492, 9.316, 22.823], [1.987, 6.791, 22.622], [4.338, 9.563, 16.964], [5.878, 4.624, 14.843], [7.232, 1.573, 24.61], [0.239, 9.629, 24.639], [0.236, 1.572, 24.6], [9.151, 1.354, 20.582], [3.738, 8.199, 23.102], [7.232, 6.831, 24.581], [4.741, 5.945, 13.711], [2.486, 7.725, 18.584], [8.04, 7.626, 15.808], [8.501, 4.607, 14.973], [8.978, 6.788, 22.623], [7.241, 9.628, 24.644], [7.345, 5.304, 17.172], [5.836, 4.892, 19.627], [3.409, 4.746, 17.567], [1.986, 5.539, 24.211], [8.698, 5.099, 19.617], [7.232, 2.945, 23.136], [0.139, 2.818, 21.025], [9.476, 7.012, 19.561], [8.984, 5.539, 24.213], [0.778, 5.613, 19.767], [6.935, 7.966, 20.961], [5.489, 0.277, 24.227], [1.99, 1.535, 22.647], [0.045, 3.897, 19.111], [8.987, 9.316, 22.821], [1.99, 0.277, 24.224], [3.797, 8.079, 20.94], [1.952, 1.455, 20.514], [5.572, 1.367, 20.486], [5.347, 7.577, 18.726], [0.329, 0.373, 20.199], [7.19, 2.905, 16.599], [3.171, 7.125, 13.165], [5.918, 8.403, 15.998], [0.365, 0.815, 12.186], [8.966, 1.676, 15.703], [1.545, 7.29, 8.951], [2.572, 6.423, 16.704], [10.331, 7.599, 14.904], [4.236, 1.833, 15.939], [6.019, 0.716, 12.443], [8.323, 8.623, 18.989], [10.398, 7.59, 12.54], [5.46, 2.532, 18.846], [7.226, 3.5, 12.128], [4.304, 4.411, 12.464]]}, "structure_after_r2SCAN": {"cell_angstrom": [10.5, 10.5, 30.0], "elements": "Si O Si Si Si O O Si O O Si O O O O O Si O Si O O O O Si O Si Si O O O O Si O O O Si Si Si O O O Si Si Si Si O Si O O O O O O Si O O Si O O O O O O O O O Si O O Si O O Hf Hf O O O O Hf O Hf O O O O O O O Hf O O O O Hf Hf O O O Hf Hf O O Hf Hf O O O Hf O O O O O O O Hf Hf O Hf O O O O O O O O Hf O Hf O Hf Hf O O Hf O Hf O Hf O Hf Hf O O O O Gd Cs Gd Cs Gd O Cs O O Gd O Cs O", "tags": "0001010000011000011101010110001101000011101101101010110000110100111010112122212111221112112122221221222122112211222122111122111212112112212211111111111111111111", "positions_angstrom": [[4.517, 4.554, 6.336], [3.075, 4.313, 7.03], [4.161, 9.939, 6.354], [7.18, 4.498, 15.306], [8.043, 7.101, 6.419], [4.33, 0.567, 10.346], [4.951, 3.144, 5.68], [3.866, 0.668, 8.834], [1.1, 3.578, 8.696], [8.564, 9.489, 8.785], [5.426, 1.963, 6.697], [9.267, 7.919, 10.758], [3.388, 5.678, 19.766], [9.339, 2.092, 8.425], [1.422, 2.11, 6.589], [8.844, 5.83, 5.823], [1.598, 0.598, 7.17], [8.343, 1.28, 13.7], [4.59, 0.536, 11.977], [8.099, 10.246, 11.427], [9.036, 8.365, 6.481], [5.74, 10.177, 18.622], [6.899, 2.22, 7.263], [9.507, 8.906, 14.99], [2.257, 0.732, 8.648], [5.642, 7.31, 10.844], [8.188, 9.021, 10.362], [7.51, 6.721, 7.917], [4.508, 1.939, 8.051], [8.569, 0.456, 6.528], [6.776, 9.566, 14.225], [3.29, 3.37, 12.283], [5.689, 4.797, 7.443], [0.835, 2.598, 14.974], [2.621, 10.382, 6.134], [6.006, 6.187, 8.216], [9.541, 4.578, 6.538], [8.461, 1.982, 7.044], [4.098, 7.854, 10.802], [5.724, 6.056, 9.773], [9.224, 9.248, 13.404], [9.264, 9.726, 7.318], [7.06, 9.326, 19.176], [3.16, 8.348, 12.078], [1.624, 3.633, 7.144], [3.692, 1.821, 12.495], [0.679, 4.35, 11.48], [5.227, 0.574, 5.882], [5.941, 6.742, 12.316], [0.638, 4.596, 6.279], [2.008, 3.412, 11.284], [5.017, 7.252, 7.495], [0.258, 4.175, 13.019], [7.617, 10.428, 13.103], [9.304, 4.631, 8.172], [4.519, 5.859, 5.346], [5.155, 7.275, 5.868], [0.322, 10.137, 7.362], [4.759, 6.719, 15.12], [6.654, 8.424, 10.28], [6.736, 7.377, 5.484], [1.683, 8.717, 11.556], [4.384, 8.617, 5.447], [4.37, 9.854, 7.993], [0.786, 5.856, 11.046], [9.961, 3.55, 10.64], [1.231, 3.998, 14.357], [8.979, 3.137, 6.022], [3.886, 9.718, 12.618], [10.008, 3.449, 9.057], [9.746, 10.235, 15.847], [1.08, 5.438, 15.09], [3.638, 3.087, 22.377], [3.852, 9.194, 18.187], [8.881, 1.676, 21.892], [3.64, 1.715, 23.851], [1.891, 4.205, 22.075], [3.378, 0.512, 19.072], [0.139, 3.09, 22.372], [7.586, 0.096, 20.037], [3.728, 4.188, 18.444], [2.806, 4.013, 13.743], [5.387, 1.676, 21.891], [3.636, 6.974, 23.822], [8.892, 2.457, 18.203], [0.139, 8.139, 20.206], [7.04, 2.728, 20.096], [1.893, 9.461, 22.063], [5.183, 6.723, 19.796], [1.835, 3.164, 18.405], [7.139, 4.535, 23.895], [9.872, 4.254, 16.692], [3.635, 4.532, 23.897], [0.142, 8.345, 22.343], [5.387, 5.683, 23.461], [8.887, 4.202, 22.08], [10.056, 6.831, 17.555], [3.644, 9.771, 23.881], [8.891, 0.42, 23.469], [1.86, 7.096, 19.747], [5.386, 4.203, 22.085], [0.141, 4.535, 23.89], [7.141, 8.341, 22.347], [9.668, 6.072, 15.772], [0.138, 6.975, 23.815], [5.384, 6.93, 21.869], [3.745, 2.786, 20.257], [7.182, 3.891, 18.136], [5.396, 9.459, 22.066], [1.891, 6.934, 21.865], [3.972, 9.099, 16.232], [5.914, 4.417, 14.302], [7.136, 1.717, 23.852], [0.143, 9.772, 23.881], [0.14, 1.716, 23.842], [9.112, 1.366, 19.848], [3.643, 8.342, 22.345], [7.136, 6.975, 23.824], [4.666, 5.731, 13.43], [2.3, 7.902, 17.983], [8.434, 7.749, 15.491], [8.493, 4.955, 14.461], [8.883, 6.931, 21.866], [7.145, 9.772, 23.886], [7.145, 5.487, 16.626], [5.689, 5.016, 18.96], [3.26, 5.243, 16.945], [1.89, 5.683, 23.454], [8.535, 5.098, 19.078], [7.136, 3.088, 22.378], [0.046, 2.889, 20.297], [9.184, 7.079, 19.245], [8.888, 5.682, 23.456], [0.522, 5.643, 19.605], [6.89, 8.045, 20.235], [5.394, 0.42, 23.47], [1.894, 1.678, 21.89], [-0.101, 4.092, 18.566], [8.891, 9.46, 22.064], [1.894, 0.421, 23.467], [3.683, 8.214, 20.221], [1.874, 1.649, 19.762], [5.375, 1.551, 19.716], [5.311, 7.728, 18.113], [0.313, 0.492, 19.436], [7.318, 3.062, 16.117], [3.054, 7.13, 13.157], [6.197, 8.124, 15.871], [0.48, 0.854, 12.213], [9.308, 1.895, 15.641], [1.691, 7.367, 8.822], [2.638, 7.089, 15.885], [10.811, 7.823, 14.844], [4.82, 1.421, 15.335], [6.089, 0.744, 12.43], [8.129, 8.624, 18.214], [10.579, 7.537, 12.411], [5.276, 2.691, 18.086], [7.268, 3.425, 11.823], [4.441, 4.368, 11.868]]}, "run_times": ["melt and quench of 2 cells with the learned potential PET-MAD, 64 runs (160 atoms): 2,176 to 5,678 s each on 4 vCPUs (AMD EPYC, Intel Xeon).", "r²SCAN relaxation in VASP, 126 runs (160 atoms): 1,190 to 7,216 s each on 16 vCPUs (AMD EPYC, Intel Xeon).", "HSE06 single point in VASP, 4 runs (160 atoms): 1,273 to 1,780 s each on 16 vCPUs (AMD EPYC, Intel Xeon)."]}